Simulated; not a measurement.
{"step": "Mo((CH3)3CN)2(N(CH3)2)2* → Mo((CH3)3CN)2(CH3NCH2)(N(CH3)2)* + H*", "covered_by": "CH3*, 8 in the cell, or 4.8 a nm²", "face": "tetragonal MoSi₂(112)", "about": "Part of a network of reactions for the thermal atomic layer deposition of MoSi2 on itself. The slab was cut from the crystal at rev-vdW-DF2's lattice (a = 3.215, c = 7.867 Å), and is 8.3 Å thick, with its lowest 57% of atoms held and Si outermost. In rev-vdW-DF2 it had the lowest surface energy of 19 endings of 9 low-index faces that aren't polar, each in its smallest cell, at chemical potentials midway between those of the film's equilibria with its two neighbouring solids. In rev-vdW-DF2's tests of this slab with Cl, CO and an adatom, a finer k-mesh than the energies' moved an energy of adsorption by up to 0.02 eV (1.8%), a wider cell (where the site was the same) by 0.03 eV (2.3%), and more held layers by 0.09 eV (7.4%), where the percentages are of those energies' mean size. Its outer atoms shift off their symmetric places, in patterns that lie within 0.02 eV a cell of one another. The film is taken to be this form of the crystal, though it may grow in another, or be amorphous.", "method": "Plane-wave PAW DFT in our DFT code. rev-vdW-DF2 made the structures and vibrations, from starts that learned potentials proposed, and r²SCAN+rVV10, optB88-vdW and RPBE are single points on those structures. optB88-vdW is close kin to rev-vdW-DF2, so their agreement shows little. RPBE has no dispersion, so it binds large fragments too weakly, to the slab and to each other. A star marks what is adsorbed. Energies are electronic, with no zero-point energy unless they say so. PET-MAD ran with D3 dispersion. The slab is Mo32Si80, with its lowest 64 atoms held, in a cell of 1.65 nm² by 32.5 Å, with a dipole correction. Its k-mesh is 2×2 shifted for structures and 2×2 shifted for energies, which are extrapolated from a Gaussian smearing of 0.2 eV. Each energy had a search for lower electronic states. rev-vdW-DF2's also tested for a magnet, and the other methods have spin only where it found one. In a bond or a structure the slab's atoms are marked (s) and the layer's (l), and z is from the slab's highest atom under the layer alone. Atoms count as bonded within 1.22 times the sum of their covalent radii plus 0.1 Å, and hollows of different stacking aren't told apart. Wavenumbers are with the slab held still, so by the reduced mass the stretch of a bond to one of its atoms is too low, by up to about half where that atom is much the lighter. The layer is held still too, so the stretch of a heavy atom's bond to one of its light atoms can be several times too low. The layer's copies are spectators, and whatever the equation names is added to them. Every structure has that same count, which stay whole on the slab but are arranged anew, and its energy is taken against the layer alone, as its own search arranged it, which needn't be the lowest way. What is added can squeeze the spectators into the rest of a small cell, which can cost more than on a wide face at this coverage. Only a metal atom that is added, bare or in a complex, may bond to spectators, and not if one of its ligands is their like. Any other bond to one counts as another species, and so as another step. Whether such a layer would form, or last at a process's temperature, isn't tested here. Each reactant and product is at its lowest found, in a cell of its own with the whole layer. But Mo((CH3)3CN)2(N(CH3)2)2* was sought by landing the free molecule, so a lower form may lie behind a barrier. A path may pass through such a form, and the values still count from the given one.", "the_layer_alone_in_rev-vdW-DF2": {"copies_by_their_bonds": {"C to 1 Si": 8}}, "search": "The learned potential PET-MAD began 18 scans and 40 guesses with the bonds half made, tried tops in 64 further arrangements of the spectators, and refined the lowest. A further search put DFT's top on the clean face among the spectators. DFT tried only the lowest few paths, and a lower one may exist. Moves between sites, of the spectators too, are taken to be faster than the step.", "known_errors": ["Against 15 barriers of small molecules on Ru, Rh, Ir and NiAl, derived from measurements (three are those of functionals that match molecular beams, one of them RPBE), the mean absolute error was 0.41 eV (46% of the mean size) in rev-vdW-DF2, 0.50 (55%) in r²SCAN+rVV10, 0.35 (39%) in optB88-vdW and 0.16 (18%) in RPBE. On average rev-vdW-DF2 put the 7 from the gas 0.56 eV (77%) too low, the 5 splittings on the surface 0.29 eV (31%) too low and the 3 recombinations 0.28 eV (22%) too high. In rev-vdW-DF2, 29 differences between them of over 0.2 eV (0.87 on average) were 58% off, and 86% had the right sign. So rev-vdW-DF2 missed our pass mark (0.2 eV and 25%, with differences under 50% off and 85% right in sign). RPBE met it. Trends between faces are barely tested. No measured case had a halogen, a precursor or a large ligand, or was on Mo or a silicide.", "In all 26 whole reactions that were checked against tabulated enthalpies (of metal halides, carbonyls and RuO₄), all four methods put the way from the gaseous precursor to the film too far uphill, by a mean 1.6 to 1.9 eV a molecule (47% to 57% of the mean size). Their spread doesn't show this error, and how it's shared among the steps is unknown.", "That check is of clean faces. Among spectators only two values were checked, water's binding among O on Ru and CO's barrier to burning among O on Rh (with 0.44 of a layer, against the measured 0.5), and the mean absolute error was 0.18 eV (20% of the mean size) in rev-vdW-DF2, 0.33 (37%) in r²SCAN+rVV10, 0.18 (21%) in optB88-vdW and 0.27 (30%) in RPBE. These are too few for a pass.", "A lower arrangement may exist. A fragment that is no step's reactant has seldom had such a start.", "Of 161 random states and tops on covered faces, a search twice as long from another seed found one lower by over 0.1 eV for 29 (18%), by 1.12 eV at most, and only a higher one for 25. It found one for 1 of the 2 that had none.", "In 14 random cases with no spin in the narrower cells, VASP's r²SCAN+rVV10 gave the saddles' heights over their two ends within 0.008 eV of this program's on average (1.0% of their mean size), and 0.04 eV at worst."], "outcome": "The top is a saddle that was converged on DFT's forces, with a negative curvature along its mode. DFT relaxations from its two sides gave the structures before and after it. Those could stop at 0.05 eV/Å, so either may be a shelf and no true minimum.", "top_above_the_reactants_eV": {"covered": {"rev-vdW-DF2": 1.86, "r²SCAN+rVV10": 1.98, "optB88-vdW": 1.78, "RPBE": 2.83, "range": "1.05 eV, 50% of their mean size (0.20 eV without RPBE)"}, "clean": {"rev-vdW-DF2": 1.36, "r²SCAN+rVV10": 1.47, "optB88-vdW": 1.39, "RPBE": 2.11}}, "top_above_the_free_molecule_eV": {"covered": {"rev-vdW-DF2": 1.28, "r²SCAN+rVV10": 1.31, "optB88-vdW": 0.92, "RPBE": 3.2, "range": "2.28 eV, 136% of their mean size (0.39 eV without RPBE)", "signs": "agree"}, "clean": {"rev-vdW-DF2": -1.72, "r²SCAN+rVV10": -1.99, "optB88-vdW": -1.86, "RPBE": 2.05}}, "rise_of_the_top_from_the_clean_face_eV": {"rev-vdW-DF2": 3.0, "r²SCAN+rVV10": 3.31, "optB88-vdW": 2.79, "RPBE": 1.15, "range": "2.16 eV, 84% of their mean size (0.52 eV without RPBE)", "signs": "agree"}, "rates": {"about": "By transition-state theory, at kT/h over the highest in free energy of the top and the two sides, with no tunnelling, diffusion or count of equivalent paths. Where two fragments meet, a constant is per site, and is to be multiplied by both coverages. The adsorbate's atoms vibrate harmonically on a rigid slab, with imaginary modes and those under 50 cm⁻¹ raised to that, which understates the entropy of what is loosely bound. They leave out the layer's own vibrations and the entropy of its arrangements. The products apart have no energy here, so no rise to them is counted.", "°C": [200, 300, 400], "forward": {"rev-vdW-DF2_zero_point_change_to_the_top_eV": -0.09, "rev-vdW-DF2_prefactor_over_the_top_at_300_°C_per_s": "4.3e+11", "log10_rate_constant_per_s": {"rev-vdW-DF2": [-7.2, -3.9, -1.6], "r²SCAN+rVV10": [-8.5, -4.9, -2.5], "optB88-vdW": [-6.4, -3.3, -1.0], "RPBE": [-17.5, -12.4, -8.8], "range": [11.1, 9.1, 7.8], "range_without_RPBE": [2.1, 1.6, 1.5]}}, "from_the_gas": {"about": "Of an ideal gas that is trapped at every collision, and then either leaves or takes this step, on 15 sites a nm². It assumes a free way to where the path begins, which may be a ready hole in the layer, so the real chance may be orders of magnitude lower.", "collisions_per_site_and_s_at_10_Pa": [4500.0, 4100.0, 3700.0], "log10_chance_per_collision_if_the_way_in_is_free": {"rev-vdW-DF2": [-20.5, -18.1, -16.3], "r²SCAN+rVV10": [-20.9, -18.4, -16.6], "optB88-vdW": [-16.7, -14.9, -13.7], "RPBE": [-41.0, -35.0, -30.7], "range": [24.3, 20.1, 17.0], "range_without_RPBE": [4.2, 3.5, 2.9]}}}, "in_rev-vdW-DF2": {"apart": {"Mo((CH3)3CN)2(N(CH3)2)2*": "it lies clear of the slab"}, "along_the_path": {"before": {"eV_against_the_top_on_the_structures_mesh": -1.14, "parting_C44–H47_Å": 1.11, "bonded": "it lies clear of the slab"}, "top": {"eV_against_the_top_on_the_structures_mesh": 0.0, "parting_C44–H47_Å": 2.29, "bonded": "H to 1 Si"}, "after": {"eV_against_the_top_on_the_structures_mesh": -0.04, "parting_C44–H47_Å": 2.71, "bonded": "H to 1 Si"}}, "at_the_top": {"bonds_to_the_slab_Å": {"H47–Si(s)": [1.53]}, "own_bonds_Å": {"C2–C6": 1.54, "C6–C7": 1.54, "C6–C11": 1.53, "Mo1–N15": 1.75, "C6–N15": 1.45, "C16–C20": 1.54, "C20–C21": 1.53, "C20–C25": 1.54, "Mo1–N29": 1.76, "C20–N29": 1.44, "Mo1–N34": 1.96, "C30–N34": 1.46, "N34–C35": 1.46, "Mo1–N43": 2.1, "C39–N43": 1.47, "N43–C44": 1.3}, "bader_charge_e": -0.09, "bader_charges_e": {"Mo1": 2.1, "C2": 0.03, "C6": 0.39, "C7": 0.02, "C11": 0.03, "N15": -1.05, "C16": 0.03, "C20": 0.4, "C21": 0.03, "C25": 0.03, "N29": -1.08, "C30": 0.33, "N34": -1.07, "C35": 0.34, "C39": 0.32, "N43": -1.21, "C44": 0.58}, "work_function_eV": {"the_layer_alone": 4.2, "with_it": 3.05}, "wavenumbers_cm-1": "95i 12 19 30 32 39 41 49 58 63 70 80 99 102 107 131 159 168 178 194 205 207 228 230 238 240 263 280 281 289 301 304 313 324 335 335 351 355 365 371 452 470 502 514 536 543 566 569 577 583 637 790 792 895 897 899 900 926 930 932 933 950 1004 1009 1011 1015 1028 1061 1066 1099 1107 1120 1136 1142 1181 1190 1193 1198 1200 1204 1232 1236 1337 1338 1338 1341 1366 1369 1372 1385 1395 1408 1413 1418 1420 1422 1424 1429 1430 1433 1434 1438 1439 1441 1442 1445 1445 1453 1459 1466 1518 1856 2882 2885 2928 2929 2934 2936 2939 2940 2941 2945 2954 2959 3003 3008 3010 3012 3013 3017 3018 3019 3020 3021 3023 3026 3027 3031 3047 3049 3114", "to_the_nearest_spectators_Å": ["H9–H(l) 2.09", "H8–H(l) 2.16", "H8–H(l) 2.21"], "structure_Å": "Mo1 0.00 0.00 5.15; C2 -3.98 0.72 5.04; H3 -3.91 0.50 6.12; H4 -4.89 1.33 4.87; H5 -4.09 -0.22 4.49; C6 -2.74 1.49 4.57; C7 -2.84 1.79 3.06; H8 -3.71 2.42 2.85; H9 -2.95 0.86 2.48; H10 -1.93 2.30 2.71; C11 -2.59 2.81 5.35; H12 -2.51 2.61 6.43; H13 -3.47 3.45 5.17; H14 -1.70 3.35 5.02; N15 -1.59 0.65 4.77; C16 1.79 0.84 8.64; H17 0.93 0.26 9.00; H18 2.16 1.47 9.47; H19 2.59 0.14 8.36; C20 1.40 1.71 7.44; C21 0.28 2.69 7.83; H22 -0.61 2.14 8.16; H23 0.00 3.31 6.97; H24 0.62 3.34 8.65; C25 2.62 2.48 6.92; H26 3.02 3.14 7.71; H27 3.42 1.79 6.61; H28 2.35 3.11 6.05; N29 0.95 0.83 6.38; C30 -1.35 -2.73 5.31; H31 -2.12 -2.16 4.77; H32 -1.09 -3.61 4.70; H33 -1.77 -3.09 6.26; N34 -0.17 -1.91 5.54; C35 0.86 -2.64 6.27; H36 1.73 -1.99 6.47; H37 0.47 -3.02 7.24; H38 1.20 -3.51 5.68; C39 2.36 0.96 3.33; H40 2.80 0.91 2.32; H41 3.06 0.53 4.06; H42 2.18 2.01 3.59; N43 1.08 0.24 3.37; C44 0.60 -0.22 2.25; H45 -0.38 -0.69 2.23; H46 1.18 -0.19 1.31; H47 -0.04 1.82 1.42; Si(s) -0.12 1.97 -0.11; H(l) -2.42 -1.17 2.45; H(l) -2.89 4.38 2.47; H(l) -5.86 2.52 2.36"}}, "notes": ["Mo((CH3)3CN)2(N(CH3)2)2* is bound differently on the clean face (Mo to 1 Mo and 2 Si; N to 1 Si (×2)), so the two faces' values are of unlike states.", "The two faces' tops are bound in unlike ways, so their difference includes a change of path.", "In RPBE the reactant lies above the free molecule at this structure, so barriers and rates from that state mean little there."], "notes_on_the_results": {"doubts": ["The top, with the layer, moves an atom of the slab by about 0.77 Å, so it doesn't simply lie on the face as that was cut.", "The clean face's top moves an atom of the slab by 0.81 Å, so it doesn't simply lie on the face as that was cut."]}, "run_times": ["a search for a fragment's layers with the learned potential PET-MAD (208 atoms): 7,774 s on 16 vCPUs (AMD EPYC).", "anneals by molecular dynamics, and relaxations with a learned potential, and not DFT (144 atoms): 62 s on one shared H100.", "relaxations with a learned potential, and not DFT (144 atoms): 2 s on one shared H100.", "rev-vdW-DF2 relaxation of a slab in our DFT code, 3 runs (144 atoms): 224 to 441 s each on 16 vCPUs (Intel Xeon).", "rev-vdW-DF2 single point on a slab in our DFT code, with a search for lower electronic states, 4 runs (144 to 191 atoms): 50 to 490 s each on 16 vCPUs (AMD EPYC, Intel Xeon).", "a search for a fragment's poses with the learned potential PET-MAD (159 atoms): 3,012 s on 16 vCPUs (AMD EPYC).", "a search for a step's saddles with the learned potential PET-MAD, 3 runs (159 to 191 atoms): 1,576 to 3,600 s each on 16 vCPUs (AMD EPYC, Intel Xeon).", "a search for a fragment's poses among spectators with the learned potential PET-MAD (191 atoms): 2,850 s on 16 vCPUs (AMD EPYC).", "rev-vdW-DF2 search for a saddle and its ends in our DFT code, with the learned potential PET-MAD choosing the steps, 3 runs (191 atoms): 702 to 3,126 s each on 16 vCPUs (AMD EPYC, Intel Xeon).", "r²SCAN+rVV10 single point on a slab in our DFT code, with a search for lower electronic states, 2 runs (144 to 191 atoms): 151 to 481 s each on 16 vCPUs (AMD EPYC, Intel Xeon).", "optB88-vdW single point on a slab in our DFT code, with a search for lower electronic states, 2 runs (144 to 191 atoms): 79 to 208 s each on 16 vCPUs (AMD EPYC, Intel Xeon).", "RPBE single point on a slab in our DFT code, with a search for lower electronic states, 2 runs (144 to 191 atoms): 41 to 65 s each on 16 vCPUs (AMD EPYC, Intel Xeon).", "rev-vdW-DF2 force constants of an adsorbate by finite differences in our DFT code, 8 runs (191 atoms): 832 to 3,691 s each on 16 vCPUs (AMD EPYC, Intel Xeon)."]}